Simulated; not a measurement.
{"formula": "SrNdCuS3", "space_group": "Pnma", "property": "band gap", "method": {"name": "HSE06, without phonons or spin–orbit coupling", "program": "our DFT code", "known_error": "In our tests on 80 compounds of Cu or Ag, HSE06 missed the measured gap by 0.35 eV on average, and was usually too narrow."}, "notes": ["Real 4f levels can lie within the gap, and absorb light below it.", "The remaining notes are on the crystal's structure and ground state.", "Nd is calculated as trivalent, with its 4f electrons held in the core, so their moment and levels are left out. Its PAW file is pslibrary's, regenerated with an added f projector that was set by agreement with VASP."], "caution": "The crystal's structure or ground state is in some doubt; see the notes after the results.", "values": {"band_gap_eV": 2.11, "gap_type": "direct", "valence_top_at": "Γ", "conduction_bottom_at": "Γ", "least_direct_gap_eV": 2.11}, "measured": ["Measured: band gap 1.94 eV (powder, diffuse reflectance)."], "structure": {"cell": {"a": 10.662, "b": 4.006, "c": 12.937}, "sites": [["Sr", "4c", 0.2089, 0.25, 0.0036], ["Nd", "4c", 0.4819, 0.25, 0.769], ["Cu", "4c", 0.2695, 0.25, 0.2772], ["S", "4c", 0.1098, 0.25, 0.3996], ["S", "4c", 0.2399, 0.25, 0.6745], ["S", "4c", 0.4502, 0.25, 0.379]], "relaxed_in": "r²SCAN", "starting_structure": "a calculated one from the Materials Project"}, "ground_state": {"method": "r²SCAN", "program": "our DFT code", "energy_above_hull_meV_per_atom": 0, "band_gap_eV": 1.42, "magnetic_order_without_4f_moments": "none"}, "notes_on_the_results": {"notes": ["The remaining notes are on the crystal's structure and ground state.", "Learned potentials relaxed some other structures of this formula and put them higher, and DFT didn't calculate them, so one may still be lower."]}, "run_times": {"this_property": ["Our DFT code, HSE06 single point (24 atoms, 32 k-points): 3.2 min on 32 vCPUs (AMD EPYC)."]}}